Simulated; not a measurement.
{"material": "amorphous La₀.₇Si₀.₃O₁.₆₅ on Si", "family": "amorphous insulators on silicon, germanium and other cubic channels", "design": {"channel": "Si", "host": "La", "guest": "Si", "share": 0.3, "nitrogen": 0}, "what": "one cell of amorphous La₀.₇Si₀.₃O₁.₆₅", "formula": "La26O61Si11", "method": "Quenched from the melt with the learned potential PET-MAD, which also gave the vibrations, and relaxed with its cell in r²SCAN (our DFT code). The gap with vibrations is from one snapshot, so its difference from the gap at rest is noisy. A gap is at Γ. It passes over one filled level for every 20 anions, and up to as many empty ones that are spread over fewer than ten atoms. The optical permittivity is from r²SCAN in VASP.", "check_against_measurements": {"summary": "This method failed its check, against internal photoemission from one group on 12 channels and photoemission from seven groups on silicon. Between channels, a change in the insulator's conduction edge over the channel's valence edge was 0.68 eV off (root mean square), where 0.5 was allowed and predicting no change gives 0.70. A change of insulator was 0.69 eV off for electrons, against 0.64, and 0.87 for holes, against 0.92. Without silica, both were about twice as far off as predicting no change. Against internal photoemission, the conduction edges of insulators other than silica lay 0.5 eV too low on silicon, on average, and 0.5 eV too high on germanium. Barriers for holes were 0.7 eV too high on average, and Al₂O₃'s and HfO₂'s on silicon 0.9 to 2.3 eV too high. Nine of the alloy channels weren't compared, SiGe among them. The channel's gap, which the barrier for electrons subtracts, is unchecked, as are the density, the permittivity and the bonds.", "properties": {}}, "caveats": ["By our own rule, a cell is partly crystallised if its cations' strongest Bragg peak is over half a perfect crystal's. Glassy ones have 0.15 to 0.4 of it, and some lie between.", "The hybrid's gaps of these glasses can miss those of real films by about 2 eV either way. Silica's is 9.9 eV against a measured 8.9 (Afanas'ev and Stesmans, 2000)."], "quench_ps": 14.7, "partly_crystallised": false, "density_g_cm3": 5.331, "optical_permittivity_zz": 3.769, "gap_ev": {"r2scan": 4.535, "hse06": 5.613, "dielectric_dependent_pbe0": 6.497, "dielectric_dependent_pbe0_with_vibrations": 6.182}, "cations": {"La": {"anions_around": 7.308, "median_bond_angstrom": 2.527}, "Si": {"anions_around": 4.0, "median_bond_angstrom": 1.631}}, "largest_force_left_ev_angstrom": 0.037, "structure_from_learned_potential": {"lattice_angstrom": [[11.475, 0.0, 0.0], [0.0, 11.475, 0.0], [0.0, 0.0, 11.475]], "sites_fractional": [["O", 0.1842, 0.7639, 0.2955], ["La", 0.6284, 0.3592, 0.5244], ["La", 0.1325, 0.1974, 0.4558], ["La", 0.061, 0.5573, 0.9484], ["O", 0.885, 0.6121, 0.828], ["O", 0.6941, 0.4962, 0.6668], ["Si", 0.1469, 0.0427, 0.2192], ["La", 0.2728, 0.7685, 0.107], ["La", 0.8562, 0.944, 0.6248], ["Si", 0.6185, 0.9414, 0.3878], ["O", 0.8279, 0.4437, 0.1781], ["O", 0.7745, 0.1338, 0.1168], ["La", 0.1199, 0.2589, 0.8182], ["La", 0.7898, 0.1782, 0.8495], ["O", 0.1269, 0.3648, 0.0012], ["O", 0.6953, 0.0011, 0.4901], ["O", 0.2693, 0.0236, 0.2901], ["O", 0.6519, 0.2885, 0.9325], ["La", 0.9677, 0.2622, 0.0857], ["O", 0.749, 0.6202, 0.0454], ["La", 0.0141, 0.9179, 0.9428], ["La", 0.2725, 0.4929, 0.4537], ["O", 0.3093, 0.2764, 0.5203], ["O", 0.2285, 0.9644, 0.8147], ["O", 0.6749, 0.2508, 0.3421], ["Si", 0.8693, 0.2495, 0.594], ["O", 0.4304, 0.4486, 0.5977], ["O", 0.4034, 0.6289, 0.3259], ["O", 0.123, 0.9377, 0.1238], ["La", 0.988, 0.8158, 0.2787], ["O", 0.1534, 0.1222, 0.6567], ["O", 0.3209, 0.6699, 0.5611], ["Si", 0.8062, 0.7246, 0.7924], ["O", 0.8775, 0.8605, 0.4374], ["O", 0.4897, 0.9962, 0.4033], ["O", 0.9661, 0.258, 0.2974], ["La", 0.4431, 0.0417, 0.1858], ["O", 0.8878, 0.3702, 0.9298], ["O", 0.7423, 0.2069, 0.6398], ["O", 0.2947, 0.5576, 0.0178], ["Si", 0.7417, 0.9957, 0.1266], ["La", 0.767, 0.6821, 0.4624], ["O", 0.9806, 0.1238, 0.9202], ["O", 0.5942, 0.5499, 0.4347], ["O", 0.9411, 0.2902, 0.7078], ["La", 0.4578, 0.2699, 0.8904], ["O", 0.4589, 0.2387, 0.1039], ["O", 0.3588, 0.9486, 0.0056], ["La", 0.8347, 0.1232, 0.3478], ["O", 0.4314, 0.8453, 0.2122], ["O", 0.1353, 0.7507, 0.9351], ["Si", 0.8362, 0.5842, 0.1491], ["O", 0.6345, 0.9503, 0.0481], ["O", 0.6127, 0.8021, 0.3845], ["O", 0.0458, 0.917, 0.7102], ["O", 0.8449, 0.8458, 0.8522], ["O", 0.51, 0.8419, 0.6717], ["O", 0.4449, 0.0536, 0.8254], ["La", 0.9826, 0.4527, 0.3367], ["O", 0.1146, 0.5549, 0.748], ["O", 0.3852, 0.6472, 0.8138], ["O", 0.4979, 0.479, 0.9263], ["O", 0.1547, 0.1736, 0.1652], ["O", 0.8467, 0.3574, 0.5057], ["La", 0.3383, 0.823, 0.4097], ["La", 0.5176, 0.6345, 0.6504], ["La", 0.6331, 0.3298, 0.1708], ["Si", 0.3242, 0.0319, 0.8979], ["O", 0.274, 0.1583, 0.9314], ["La", 0.9502, 0.5049, 0.6432], ["Si", 0.5029, 0.5297, 0.3249], ["O", 0.9752, 0.6145, 0.1346], ["La", 0.217, 0.7262, 0.7254], ["O", 0.3035, 0.3301, 0.7538], ["La", 0.534, 0.0411, 0.6269], ["O", 0.4946, 0.2456, 0.6645], ["La", 0.602, 0.7344, 0.1702], ["O", 0.6738, 0.9865, 0.2604], ["O", 0.0418, 0.0281, 0.3151], ["La", 0.2793, 0.357, 0.1373], ["O", 0.8571, 0.9171, 0.1287], ["O", 0.6854, 0.0086, 0.7605], ["O", 0.8218, 0.742, 0.652], ["O", 0.4721, 0.7019, 0.0118], ["O", 0.0914, 0.3891, 0.5071], ["O", 0.5768, 0.5322, 0.2038], ["Si", 0.4124, 0.5907, 0.943], ["O", 0.1786, 0.4336, 0.2799], ["O", 0.6684, 0.6951, 0.8166], ["O", 0.7996, 0.6671, 0.2604], ["La", 0.5644, 0.8689, 0.8678], ["Si", 0.167, 0.9858, 0.6822], ["La", 0.7178, 0.4863, 0.885], ["O", 0.9333, 0.1387, 0.5318], ["O", 0.2434, 0.9143, 0.5896], ["O", 0.4427, 0.4023, 0.3323], ["O", 0.9508, 0.6015, 0.4692], ["Si", 0.3772, 0.3217, 0.6343]]}, "structure_after_r2scan": {"lattice_angstrom": [[11.315, 0.03, -0.12], [0.03, 11.439, -0.336], [-0.12, -0.336, 11.794]], "sites_fractional": [["O", 0.1852, 0.7907, 0.2802], ["La", 0.6336, 0.3389, 0.5286], ["La", 0.1804, 0.1382, 0.4769], ["La", 0.0516, 0.5668, 0.9482], ["O", 0.8802, 0.6274, 0.8226], ["O", 0.7238, 0.4456, 0.6867], ["Si", 0.1291, 0.0895, 0.2047], ["La", 0.2669, 0.7925, 0.0913], ["La", 0.8566, 0.9454, 0.6168], ["Si", 0.6021, 0.922, 0.3957], ["O", 0.9362, 0.5106, 0.1456], ["O", 0.6395, 0.0953, 0.1078], ["La", 0.1285, 0.2756, 0.8122], ["La", 0.7763, 0.205, 0.8066], ["O", 0.1135, 0.3724, 0.9897], ["O", 0.6819, 0.9742, 0.5002], ["O", 0.2601, 0.1054, 0.2669], ["O", 0.6786, 0.3008, 0.9665], ["La", 0.9308, 0.2863, 0.0479], ["O", 0.7465, 0.6138, 0.0565], ["La", 0.0021, 0.922, 0.933], ["La", 0.2913, 0.4626, 0.4545], ["O", 0.368, 0.21, 0.5641], ["O", 0.234, 0.9607, 0.8211], ["O", 0.645, 0.2126, 0.354], ["Si", 0.8978, 0.2259, 0.572], ["O", 0.4414, 0.4276, 0.6093], ["O", 0.4228, 0.6141, 0.3336], ["O", 0.1169, 0.9762, 0.1126], ["La", 0.9925, 0.8526, 0.2664], ["O", 0.1496, 0.1151, 0.6805], ["O", 0.3159, 0.6529, 0.558], ["Si", 0.7955, 0.7289, 0.7777], ["O", 0.8972, 0.8579, 0.4421], ["O", 0.4709, 0.9796, 0.4144], ["O", 0.8431, 0.2805, 0.2284], ["La", 0.4469, 0.0548, 0.204], ["O", 0.8941, 0.4002, 0.8903], ["O", 0.7687, 0.1763, 0.6054], ["O", 0.2759, 0.5645, 0.0112], ["Si", 0.7106, 0.9792, 0.1398], ["La", 0.7857, 0.6819, 0.4387], ["O", 0.947, 0.1279, 0.8991], ["O", 0.6065, 0.5556, 0.4805], ["O", 0.9574, 0.2867, 0.6848], ["La", 0.475, 0.2647, 0.9194], ["O", 0.4448, 0.2576, 0.1188], ["O", 0.3649, 0.965, 0.0149], ["La", 0.8245, 0.1219, 0.3429], ["O", 0.4205, 0.8488, 0.2148], ["O", 0.1349, 0.7617, 0.9142], ["Si", 0.8668, 0.6349, 0.1317], ["O", 0.6683, 0.8679, 0.0615], ["O", 0.5948, 0.7815, 0.3872], ["O", 0.0535, 0.8998, 0.7074], ["O", 0.8263, 0.8583, 0.8321], ["O", 0.5005, 0.8429, 0.6872], ["O", 0.4444, 0.0594, 0.8374], ["La", 0.994, 0.412, 0.3338], ["O", 0.1049, 0.5356, 0.7513], ["O", 0.3739, 0.63, 0.8122], ["O", 0.4883, 0.4768, 0.9406], ["O", 0.0955, 0.2172, 0.1595], ["O", 0.8649, 0.3191, 0.4777], ["La", 0.3416, 0.7972, 0.4043], ["La", 0.5106, 0.6411, 0.6552], ["La", 0.633, 0.3175, 0.1941], ["Si", 0.3235, 0.039, 0.9076], ["O", 0.2676, 0.166, 0.9418], ["La", 0.923, 0.494, 0.6546], ["Si", 0.5336, 0.5293, 0.3591], ["O", 0.9628, 0.7252, 0.0795], ["La", 0.2021, 0.7081, 0.7266], ["O", 0.3269, 0.3213, 0.7724], ["La", 0.5092, 0.0344, 0.631], ["O", 0.5402, 0.2513, 0.7085], ["La", 0.5869, 0.7173, 0.1722], ["O", 0.657, 0.9588, 0.2725], ["O", 0.0445, 0.062, 0.3113], ["La", 0.257, 0.3588, 0.1262], ["O", 0.8504, 0.9929, 0.1618], ["O", 0.6753, 0.0286, 0.7617], ["O", 0.8047, 0.7308, 0.6397], ["O", 0.4571, 0.7022, 0.0123], ["O", 0.1353, 0.3281, 0.4728], ["O", 0.631, 0.53, 0.2598], ["Si", 0.3974, 0.5881, 0.9419], ["O", 0.1891, 0.4522, 0.2825], ["O", 0.6594, 0.6955, 0.8096], ["O", 0.8264, 0.7058, 0.2487], ["La", 0.5862, 0.892, 0.8725], ["Si", 0.1722, 0.9781, 0.6927], ["La", 0.7096, 0.4973, 0.8909], ["O", 0.9635, 0.1109, 0.5182], ["O", 0.2514, 0.9302, 0.5865], ["O", 0.4814, 0.3975, 0.3647], ["O", 0.941, 0.5551, 0.4666], ["Si", 0.4112, 0.3047, 0.6649]]}, "run_times": ["r²SCAN and HSE06 on the channel's crystal in our DFT code (8 atoms): 26 s on 16 vCPUs (Intel Xeon).", "melt, quench and vibrations of the glass with PET-MAD, 6 runs (98 atoms): 1,743 to 2,119 s each on 4 vCPUs (AMD EPYC).", "r²SCAN relaxation of the glass in our DFT code, 6 runs (98 atoms): 202 to 848 s each on 16 vCPUs (AMD EPYC, Intel Xeon).", "levels of the glass in our DFT code, once with HSE06 and twice with dielectric-dependent PBE0, 6 runs (98 atoms): 207 to 514 s each on 16 vCPUs (AMD EPYC).", "melt and quench of the insulator on the channel with PET-MAD, 10 runs (210 atoms): 507 to 1,157 s each on 16 vCPUs (AMD EPYC, Intel Xeon).", "r²SCAN relaxation of the stack in our DFT code, 10 runs (210 atoms): 143 to 371 s each on 16 vCPUs (AMD EPYC, Intel Xeon)."]}